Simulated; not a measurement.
{"formula": "Rb6MgO4", "space_group": "P6_3mc", "property": "effective masses", "method": {"name": "r²SCAN without spin–orbit coupling or phonons, as the bare bands' conductivity masses, averaged over each edge's carriers at 300 K", "program": "The DFT code and BoltzTraP2 26.3.1", "known_error": "We have no test on bands as narrow as its holes', whose masses depend strongly on the functional, and whose real carriers often hop as small polarons, while in our tests the electrons' masses of 12 semiconductors were 8% off HSE06's."}, "notes": ["A carrier's mass is the harmonic mean over directions.", "The distance to the next band is the least at one k-point, among the states within 0.1 eV of the edge.", "The remaining notes are on the crystal's structure and ground state.", "The gap in r²SCAN is typically 20 to 30% too narrow, by our tests."], "values": {"electron_mass_mₑ": 0.53, "electron_masses_by_direction_mₑ": {"in the ab plane": 0.53, "along c": 0.54}, "electron_density_of_states_mass_mₑ": 0.51, "effective_density_of_conduction_states_at_300_K_per_cm3": 9e+18, "conduction_bottom_at": "Γ", "distance_to_the_next_conduction_band_eV": 1.24, "hole_mass_mₑ": 3.8, "hole_masses_by_direction_mₑ": {"in the ab plane": 4.3, "along c": 3.0}, "hole_density_of_states_mass_mₑ": 3.5, "effective_density_of_valence_states_at_300_K_per_cm3": 1.6e+20, "valence_top_at": "Γ", "distance_to_the_next_valence_band_eV": 0.08}, "structure": {"cell": {"a": 8.898, "c": 6.888}, "sites": [["Rb", "6c", 0.1436, 0.8564, 0], ["Rb", "6c", 0.4629, 0.5371, 0.3251], ["Mg", "2b", "1/3", "2/3", 0.7229], ["O", "2b", "1/3", "2/3", 0.0156], ["O", "6c", 0.2065, 0.7935, 0.627]], "relaxed_in": "r²SCAN", "starting_structure": "a calculated one from the Alexandria database"}, "ground_state": {"method": "r²SCAN", "program": "dft", "energy_above_hull_meV_per_atom": 0, "magnetic_order": "none"}, "run_times": {"this_property": ["r²SCAN single point with band energies, 5 runs (22 atoms, 36 k-points): from 18 s (bands at 20 k-points) to 89 s (bands at 320 k-points) on 16 vCPUs (Intel Xeon), summing to 4.3 min.", "BoltzTraP2, band interpolation and Boltzmann transport (22 atoms, 13 bands, 123 irreducible k-points): 6 s on 4 vCPUs (AMD EPYC).", "Together these used 69 vCPU-minutes."]}}